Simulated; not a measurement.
{"formula": "NaScGa2Cl6", "space_group": "P2_1/c", "property": "orbital make-up of the electronic states", "method": {"name": "r²SCAN+rVV10, with Löwdin's projections of the states", "program": "our DFT code", "known_error": "In our tests on 61 crystals, our DFT code and VASP agreed within 0.05 eV on a centre and 1 point on a share nine times in ten, but another choice of orbitals often changes a share by 10 to 60% of itself, and typically moves a centre by 0.1 eV, or by 0.3 for an early metal's d and 0.7 for a metal's p."}, "notes": ["Our DFT code projects the states on free atoms' orbitals, made orthogonal by Löwdin's method, and our own script averages over energy, so counts and shares are approximate.", "A shell's centre is the mean energy of the middle 80% of its filled states, over all its element's atoms, and its marks are the means around their 10% and 90% points. Its count includes its share of the bonds, so a formally empty shell has one too.", "Energies are from the valence-band top, and states are counted down to −17 eV. A shell may have gaps between its marks, so its centre is a mean and needn't be a level. Weight in a distant band can pull a mark far out, and the centre too.", "The shares of the highest filled and the lowest empty state are means over any states that are degenerate with them. Those within 0.3 eV can differ, since a flatter band nearby can outweigh that state.", "The rest of the states lies in shells that aren't named, such as most elements' outer s, or in no orbital, as between the atoms. Most metals' empty p shells aren't projected on, so their neighbours' counts and shares take in part of that weight.", "The d shell of Sc is wide enough to take in part of the neighbours' states, so its weight in the filled states can be too high.", "The remaining notes are on the crystal's structure and ground state.", "The gap of a halide in r²SCAN+rVV10 is typically 25 to 35% too narrow, by our tests."], "values": {"filled_shells": {"Sc 3d": {"electrons_per_atom": 1.5, "centre_eV": null, "lower_mark_eV": null, "upper_mark_eV": -1.6}, "Ga 4s": {"electrons_per_atom": 1.9, "centre_eV": -2.4, "lower_mark_eV": -4.8, "upper_mark_eV": -0.2}, "Ga 4p": {"electrons_per_atom": 0.8, "centre_eV": null, "lower_mark_eV": null, "upper_mark_eV": -1.8}, "Cl 3p": {"electrons_per_atom": 5.5, "centre_eV": -2.51, "lower_mark_eV": -3.9, "upper_mark_eV": -1.3}}, "shares_within_0.3_eV_of_the_valence_band_top_percent": {"Cl 3p": 49, "Ga 4s": 46, "Sc 3d": 2, "Ga 4p": 1, "the rest": 1}, "shares_within_0.3_eV_of_the_conduction_band_bottom_percent": {"Sc 3d": 85, "Cl 3p": 7, "Ga 4p": 5, "the rest": 3}, "shares_of_the_highest_filled_state_percent": {"Cl 3p": 52, "Ga 4s": 46, "Ga 4p": 1, "the rest": 1}, "shares_of_the_lowest_empty_state_percent": {"Sc 3d": 76, "Ga 4p": 17, "Cl 3p": 3, "the rest": 3}}, "structure": {"cell": {"a": 6.719, "b": 7.386, "c": 11.764, "beta": 122.63}, "sites": [["Na", "2a", 0, 0, 0], ["Sc", "2d", 0.5, 0, 0.5], ["Ga", "4e", 0.2156, 0.0787, 0.7392], ["Cl", "4e", 0.145, 0.1722, 0.4548], ["Cl", "4e", 0.2776, 0.7108, 0.4437], ["Cl", "4e", 0.3786, 0.0338, 0.2599]], "relaxed_in": "r²SCAN+rVV10", "starting_structure": "a calculated one from the Alexandria database"}, "ground_state": {"method": "r²SCAN+rVV10", "program": "our DFT code", "energy_above_hull_meV_per_atom": 85, "magnetic_order": "none"}, "notes_on_the_results": {"notes": ["Part of Sc 3d lies far down, among the s bands, which pull its lower mark down to −11.8 eV, and can pull its centre too, which comes out at −3.62 eV, so neither is given as a value.", "Part of Ga 4p lies far down, among the s bands, which pull its lower mark down to −14.8 eV, and can pull its centre too, which comes out at −4.98 eV, so neither is given as a value."]}, "run_times": {"this_property": ["Our DFT code, r²SCAN+rVV10 single point with density of states (20 atoms, 48 k-points, 432-point k-mesh for the density of states): 59 s on 16 vCPUs (Intel Xeon)."]}}